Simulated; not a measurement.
{"what": "The least recoil energy that knocks HfBr₂ off a surface, as in sputtering and in the ion step of plasma atomic layer etching", "surface": "bare monoclinic HfO₂(-111), then modified (O replaced by 2 Br: 1 in the cell, or 0.8 per nm²)", "kick": "It's given to the group HfBr₂, led by its Hf, with ligands that it shared with its neighbours, along the outward normal. All its atoms get the same velocity, whereas a real collision usually hits one. Of a recoil of the Hf alone, only 53% would be the motion of the group as a whole, so its threshold could be quite different.", "series": "Other records change the material, its ending, the modifier, its coverage, the kicked atoms or the angle.", "method": "Born–Oppenheimer molecular dynamics in plane-wave PAW DFT, with r²SCAN in VASP, a cutoff of 400 eV and no dipole correction. It has Γ alone, Gaussian smearing of 0.08 eV, whose free energy it follows, and the PAW files Br, Hf_pv and O.", "search": "The kicked atoms are given one common velocity, and the rest start still, at 0 K. Velocity Verlet moves them on VASP's forces, with no thermostat and a time step that keeps each move under about 0.1 Å. As bonds stretch, the electrons are solved again from spin-polarised starts, and a lower state is taken. A trial near the threshold then goes back to about where that state became the lower. The energy that it still gains is added to the outward motion of the kicked atoms and their ligands. A trial ends once the leading atom has turned back, or has come clear, with whatever it carries, by 2.5 Å more than the covalent radii's sum and at least 4 Å, or by 0.8 Å less once it's over the whole slab and pulled by under 0.2 eV/Å. One that does neither in 1.6 ps or 700 steps, or that nears the slab's next image, counts as not leaving. One that is clear counts as leaving if it has energy to spare. That is its kinetic energy along the normal, less the binding that remains and the numerical drift of the total energy, of which a hot molecule, or one with atoms that weren't kicked, is charged only its rise's share. The binding comes from the slab and the fragment calculated apart, each neutral and as it stands. Kicks are tried until one that takes it off and one that doesn't lie within 6%. That assumes that a stronger kick never does less, which can fail where the atom runs into others or can take them with it. Where that seemed likely, a weaker kick was tried too.", "limits": "This is one site and one direction, and counts only the first flight. What leaves is taken to be neutral, and the electrons stay in their lowest state that was found. Their total spin is free to change, which a real flight may be too quick for, and would then cost more. There are no vibrations, which would spread the threshold, and no spin–orbit coupling, which would lower it for a heavy open-shell atom. It isn't the ion energy at which sputtering begins, since an ion passes on only part of its energy, and that has to be turned outwards.", "check_against_measurements": "Three thresholds in r²SCAN were checked against electron-beam damage. A threshold's largest part is the energy to free an atom, which was checked by 24 elements' cohesive energies, without zero-point or spin–orbit terms. In r²SCAN those are a mean of 0.36 eV (6%) off, and the differences between elements 0.51 eV (25%), of which 94% have the right sign. The three thresholds meet the marks that were set beforehand, and those differences miss theirs, of 20%. Neither check has a surface of this sort, so it's unchecked.", "slab": "Hf₃₆Br₂O₇₁, over 131 Å². The slab was cut from the bulk crystal, with 3 trilayers, of which the lowest is held. Its back is bare and relaxed. The modified layer is the lowest, in r²SCAN+rVV10 in our DFT code, of those that learned potentials proposed after 6,007 trial structures. A plasma leaves a layer that is less ordered, and often thicker. Its lattice is r²SCAN+rVV10's, from our DFT code. Its free atoms were relaxed in r²SCAN in VASP, to a largest force of 0.03 eV/Å.", "threshold_in_r²SCAN": {"eV": 17.4, "between_eV": [17.23, 18.18], "found": "where the spare energy vanishes, by interpolation", "the_Hf_leaves_just_above_it_as": "HfBr₂O", "note": "After a kick of 17.23 eV, HfBr₂O comes clear, but too slowly along the normal to get away. It then still has 1.3 eV of sideways motion, and wasn't followed further, so it might bounce off, and a kick under this threshold remove it in the end."}, "the_kicked_atoms": {"about": "In r²SCAN, before the kick. Bonds are judged by distance, up to 1.25 times the covalent radii's sum, but none is counted between a compound's cations, and only one for an H on a non-metal. Bader's charges scatter by about 0.1 e between like atoms.", "kicked_mass_Da": 338.3, "depth_of_the_Hf_under_the_highest_atom_Å": 1.98, "bonds_to_the_rest_Å": {"Hf–O": [2.04, 2.07, 2.13, 2.15, 2.19], "Br–Hf": [2.71, 2.85, 3.42]}, "bonds_within_the_group_Å": {"Hf–Br": [2.71, 3.11]}, "Bader_charges_e": {"the_kicked_Hf": 2.58, "the_whole_group": 1.26, "mean_of_the_atoms_that_hold_it": {"Hf": 2.59, "O": -1.3}}, "the_slab's_gap_on_these_k_points_eV": 4.2}, "frozen_removal_energy": {"about": "The energy to take the kicked atoms far away with every atom frozen, theirs and the slab's, as single points on the r²SCAN structure. The slab and the free atoms are each neutral, and each the lowest that a few starting spins led to. The other methods start from r²SCAN's electronic states, and only rVV10 has long-range dispersion. Nothing relaxes, so it's more than a desorption energy.", "eV": {"r²SCAN": 19.48, "r²SCAN+rVV10": 20.12, "PBEsol": 19.12, "RPBE": 16.42, "HSE06": 19.5}, "the_methods": "agree that it costs energy", "spread_eV": 3.7, "spread_%_of_r²SCAN's": 19.0, "moments_in_r²SCAN_μB": {"free HfBr₂": 0, "the slab that is left": 2.0}}, "trials_in_r²SCAN": [{"kick_eV": 17.23, "outcome": "HfBr₂O comes clear, but would fall back", "after_fs": 380, "steps_calculated": 128, "highest_rise_of_the_group's_centre_Å": 4.48, "binding_that_remains_eV": 0.14, "spare_eV": -0.13, "drift_of_the_total_energy_%_of_the_kick": 3.6}, {"kick_eV": 18.18, "outcome": "HfBr₂O leaves", "after_fs": 309, "steps_calculated": 105, "highest_rise_of_the_group's_centre_Å": 4.7, "kinetic_energy_along_the_normal_eV": 1.04, "binding_that_remains_eV": 0.2, "spare_eV": 0.58, "drift_of_the_total_energy_%_of_the_kick": 2.8}, {"kick_eV": 19.62, "outcome": "HfBr₂O leaves", "after_fs": 276, "steps_calculated": 94, "highest_rise_of_the_group's_centre_Å": 4.97, "kinetic_energy_along_the_normal_eV": 2.29, "binding_that_remains_eV": 0.19, "spare_eV": 1.81, "drift_of_the_total_energy_%_of_the_kick": 2.4}, {"kick_eV": 27.57, "outcome": "HfBr₂O leaves", "after_fs": 198, "steps_calculated": 76, "highest_rise_of_the_group's_centre_Å": 5.39, "kinetic_energy_along_the_normal_eV": 8.98, "binding_that_remains_eV": 0.22, "spare_eV": 8.5, "drift_of_the_total_energy_%_of_the_kick": 1.2}], "the_slowest_flight_that_left": {"about": "In r²SCAN, after the kick of 18.18 eV. The rise, the kinetic energy and the pull are along the normal, for the centre of mass of the kicked atoms with any ligands that hung on them, less any that have broken away. Their moment is that within the PAW spheres, which hold only part of it.", "columns": ["fs", "rise_Å", "kinetic_energy_eV", "the_cell's_potential_energy_eV", "pull_back_eV_per_Å", "moment_μB"], "rows": [[16.56, 0.52, 16.11, 1.86, 6.27, 0.0], [34.43, 1.03, 12.7, 4.52, 6.53, 0.0], [55.43, 1.56, 9.72, 6.66, 4.76, 0.0], [76.43, 2.03, 7.69, 7.59, 4.17, 0.0], [103.42, 2.55, 5.61, 9.38, 4.5, 0.0], [133.42, 3.03, 3.46, 10.71, 2.62, 0.0], [172.42, 3.52, 2.21, 12.17, 1.47, 0.0], [220.42, 4.01, 1.51, 12.27, 0.65, 0.0], [283.32, 4.52, 0.88, 12.69, -0.38, 0.0]], "hardest_pull_eV_per_Å": 6.82, "at_a_rise_of_Å": 0.78, "as_HfBr₂O_comes_clear": {"angle_from_the_normal_deg": 46, "kinetic_energy_of_its_sideways_motion_eV": 1.13, "kinetic_energy_of_its_rotation_and_vibration_eV": 1.47, "kinetic_energy_of_the_slab_eV": 2.16, "largest_move_of_an_atom_of_the_slab_Å": 1.06}}, "tests_of_the_method": {"The frozen removal energy in r²SCAN on a shifted 2×2 mesh": {"eV": 19.5, "difference_eV": 0.03, "difference_%": 0.1}}, "structure": {"about": "In Å, with atoms counted from 0.", "cell": [[11.87, 0.0, 0.0], [-4.945, 11.033, 0.0], [0.0, 0.0, 23.8]], "symbols": ["O", "O", "O", "O", "O", "O", "O", "O", "O", "Hf", "Hf", "Hf", "O", "O", "O", "Hf", "Hf", "Hf", "Hf", "Hf", "Hf", "O", "O", "O", "Hf", "Hf", "Hf", "O", "O", "O", "O", "O", "O", "O", "O", "O", "O", "O", "O", "O", "O", "O", "O", "O", "O", "Hf", "Hf", "Hf", "O", "O", "O", "Hf", "Hf", "Hf", "Hf", "Hf", "Hf", "O", "O", "O", "Hf", "Hf", "Hf", "O", "O", "O", "O", "O", "O", "O", "O", "O", "O", "O", "O", "O", "O", "O", "O", "O", "O", "Hf", "Hf", "Hf", "O", "O", "O", "Hf", "Hf", "Hf", "Hf", "Hf", "Hf", "O", "O", "O", "Hf", "Hf", "Hf", "O", "O", "O", "O", "O", "O", "O", "O", "Br", "Br"], "positions": [[-3.286, 10.529, 2.0], [2.319, 6.852, 2.0], [7.924, 3.174, 2.0], [4.985, 4.093, 2.448], [10.59, 0.416, 2.448], [-0.62, 7.771, 2.448], [4.385, 0.5, 2.553], [5.045, 7.855, 2.553], [-1.22, 4.177, 2.553], [-1.768, 9.662, 2.904], [3.837, 5.984, 2.904], [9.442, 2.306, 2.904], [2.559, 4.306, 2.949], [8.164, 0.628, 2.949], [-3.046, 7.983, 2.949], [3.79, 2.556, 3.16], [4.451, 9.911, 3.16], [-1.815, 6.234, 3.16], [0.645, 3.773, 3.445], [6.25, 0.095, 3.445], [6.91, 7.45, 3.445], [1.771, 1.988, 3.136], [2.431, 9.343, 3.136], [8.036, 5.665, 3.136], [0.579, 0.316, 3.425], [1.239, 7.671, 3.425], [6.844, 3.994, 3.425], [5.826, 2.098, 3.943], [6.486, 9.454, 3.943], [0.221, 5.776, 3.943], [0.09, 9.564, 4.154], [5.695, 5.886, 4.154], [-0.571, 2.208, 4.154], [-2.697, 10.416, 4.492], [2.908, 6.738, 4.492], [8.513, 3.06, 4.492], [3.738, 2.876, 5.124], [4.397, 10.253, 5.117], [-1.869, 6.586, 5.126], [1.032, 3.861, 5.486], [6.631, 0.174, 5.497], [7.299, 7.532, 5.493], [0.218, 0.263, 5.726], [0.89, 7.635, 5.729], [6.496, 3.945, 5.727], [5.488, 2.025, 6.024], [6.161, 9.375, 6.032], [-0.129, 5.713, 6.017], [4.227, 0.425, 6.257], [4.881, 7.778, 6.174], [-1.39, 4.113, 6.173], [0.356, 9.613, 6.312], [5.982, 5.918, 6.263], [-0.279, 2.245, 6.267], [-2.692, 10.881, 6.497], [2.947, 7.195, 6.452], [8.548, 3.553, 6.491], [-1.559, 9.035, 6.57], [4.036, 5.349, 6.551], [9.657, 1.674, 6.589], [2.762, 3.753, 6.724], [8.388, 0.097, 6.708], [-2.848, 7.455, 6.757], [1.77, 1.835, 7.016], [2.422, 9.184, 7.037], [8.039, 5.524, 7.03], [1.621, 5.61, 7.252], [7.229, 1.924, 7.255], [-3.976, 9.284, 7.264], [4.533, 2.919, 7.61], [5.115, 10.186, 7.599], [-1.09, 6.571, 7.619], [0.447, 10.047, 8.402], [6.01, 6.384, 8.267], [-0.226, 2.812, 8.245], [-2.36, 10.932, 8.621], [3.241, 7.265, 8.563], [8.817, 3.57, 8.597], [2.432, 3.702, 8.796], [8.03, -0.01, 8.804], [-3.204, 7.375, 8.839], [1.376, 1.798, 9.334], [2.202, 9.044, 9.166], [7.7, 5.467, 9.327], [0.144, 0.164, 9.264], [0.948, 7.494, 9.618], [6.506, 3.779, 9.644], [2.019, 5.681, 9.3], [7.598, 1.994, 9.304], [-3.582, 9.383, 9.432], [4.491, 3.254, 9.565], [5.14, 10.602, 9.55], [-1.1, 6.905, 9.573], [5.684, 1.431, 9.776], [6.365, 8.868, 9.832], [0.135, 5.162, 9.838], [-0.7, 10.896, 9.855], [5.121, 7.159, 9.856], [-1.192, 3.499, 9.83], [-1.532, 8.874, 9.968], [3.888, 5.31, 10.173], [9.475, 1.604, 10.16], [3.292, 1.762, 10.214], [3.944, 9.015, 10.252], [-2.313, 5.361, 10.275], [6.621, 6.293, 10.747], [0.285, 2.584, 10.738], [-3.077, 10.546, 11.831], [1.129, 9.988, 11.629]], "held_atoms": [0, 1, 2, 3, 4, 5, 6, 7, 8, 9, 10, 11, 12, 13, 14, 15, 16, 17, 18, 19, 20, 21, 22, 23, 24, 25, 26, 27, 28, 29, 30, 31, 32, 33, 34, 35], "kicked_atoms": [96, 108, 107], "direction_of_the_kick": [0, 0, 1], "moves_of_over_0.2_Å_by_the_end_of_the_trial_at_18.18_eV": {"O 49": [0.15, -0.1, 0.2], "O 50": [0.08, -0.11, 0.24], "O 63": [0.12, 0.06, -0.34], "O 64": [0.17, -0.13, -0.04], "O 65": [0.17, 0.09, 0.23], "O 72": [0.01, -0.6, -0.01], "O 73": [0.04, -0.25, 0.19], "O 74": [0.06, -0.57, 0.31], "O 75": [-0.44, 0.09, 0.12], "O 80": [0.53, 0.36, 0.35], "Hf 81": [0.02, -0.11, 0.82], "Hf 83": [0.01, -0.16, 0.21], "O 84": [-0.11, -0.3, 1.01], "O 85": [0.1, -0.23, 0.42], "Hf 87": [0.12, -0.18, 0.03], "Hf 88": [-0.16, -0.13, -0.04], "Hf 89": [-0.25, 0.03, -0.25], "Hf 90": [0.03, -0.25, 0.12], "Hf 91": [-0.07, -0.13, 0.19], "Hf 92": [0.25, -0.28, -0.02], "O 94": [-0.14, -0.16, -0.34], "O 95": [0.01, -0.25, -0.22], "Hf 96": [-1.54, 0.63, 5.22], "Hf 97": [0.02, -0.14, 0.17], "Hf 98": [-0.13, -0.25, 0.05], "O 99": [-1.82, 1.82, 3.99], "O 102": [-0.17, 0.38, 0.67], "O 105": [0.16, 0.09, 0.17], "O 106": [-0.3, -0.02, 0.41], "Br 107": [-0.74, 1.5, 5.26], "Br 108": [-0.83, 1.41, 2.96]}}, "run_times": ["r²SCAN relaxation in VASP (109 atoms): 851 s on 32 vCPUs (Intel Xeon).", "single point in VASP (r²SCAN), 8 runs (105 to 109 atoms): 175 to 1,299 s each on 32 vCPUs (AMD EPYC, Intel Xeon).", "single points of a free atom or molecule in VASP, in several spin states (r²SCAN), 5 runs (3 to 4 atoms): 113 to 379 s each on 16 vCPUs (AMD EPYC, Intel Xeon).", "a leg of a r²SCAN trajectory in VASP, 9 runs (109 atoms): 1,612 to 5,058 s each on 32 vCPUs (AMD EPYC, Intel Xeon).", "single points in VASP (r²SCAN, r²SCAN+rVV10, PBEsol, RPBE), 2 runs (106 to 109 atoms): 202 to 496 s each on 32 vCPUs (AMD EPYC).", "single points of a free atom or molecule in VASP, in several spin states (r²SCAN, r²SCAN+rVV10, PBEsol, RPBE) (3 atoms): 516 s on 16 vCPUs (AMD EPYC).", "r²SCAN single point in VASP, with Bader's charges by critic2 (109 atoms): 133 s on 32 vCPUs (AMD EPYC).", "single points in VASP (r²SCAN, HSE06), 2 runs (106 to 109 atoms): 1,256 to 2,267 s each on 32 vCPUs (AMD EPYC).", "single points of a free atom or molecule in VASP, in several spin states (r²SCAN, HSE06) (3 atoms): 371 s on 16 vCPUs (Intel Xeon)."]}